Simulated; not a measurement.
{"formula": "Na2CdZrS4", "space_group": "P2/m", "property": "refractive index and optical absorption", "method": {"name": "r²SCAN by independent particles, moved to HSE06's gap, without excitons, local fields, phonons or spin–orbit coupling", "program": "our DFT code", "known_error": "In our tests on 54 crystals with direct gaps over 1.2 eV, it missed the refractive index measured below the gap by 3% on average, while Abbe numbers were about a quarter too high, and absorption near the edge was often only half the measured."}, "notes": ["The onsets share the error of HSE06's gap. In our tests on 150 semiconductors to which it gave 1 to 4 eV, HSE06 missed the measured gap by 0.3 eV on average, and was up to about 1 eV too narrow in ionic ones.", "Coordinates of k are in the reciprocal axes of the conventional cell.", "The remaining notes are on the crystal's structure and ground state.", "The gap in r²SCAN is typically 20 to 30% too narrow, by our tests."], "caution": "Some of these results are doubtful; see the notes after them.", "structure": {"cell": {"a": 6.728, "b": 3.809, "c": 6.956, "beta": 109.37}, "sites": [["Na", "1a", 0, 0, 0], ["Na", "1e", 0.5, 0.5, 0], ["Cd", "1f", 0, 0.5, 0.5], ["Zr", "1g", 0.5, 0, 0.5], ["S", "2m", 0.2534, 0, 0.7166], ["S", "2n", 0.2773, 0.5, 0.2737]], "relaxed_in": "r²SCAN", "starting_structure": "a calculated one from the Alexandria database"}, "values": {"refractive_index_at_long_wavelengths": 2.48, "electronic_permittivity": 6.15, "refractive_index_at_589_nm": 2.72, "refractive_index_at_589_nm_by_polarisation": {"nearly perpendicular to the ab plane": 2.49, "along b": 2.78, "at 7° from a": 2.86}, "birefringence_at_long_wavelengths": 0.238, "birefringence_at_589_nm": 0.374, "abbe_number": null, "onset_of_direct_absorption_at_1_per_μm_eV": 1.9, "onset_above_band_gap_eV": 0.25, "onset_of_direct_absorption_at_10_per_μm_eV": 2.93, "direct_absorption_at_589_nm_per_μm": 0.86, "efficiency_of_an_ideal_solar_cell_0.5_μm_thick_by_direct_absorption_percent": 17.7}, "ground_state": {"method": "r²SCAN", "program": "our DFT code", "energy_above_hull_meV_per_atom": 44, "magnetic_order": "none"}, "repeats": [{"of": "an absorption spectrum", "report": ["Where the record gives no value, any figure that this repeat has for it isn't a value either.", "Optical spectrum by independent particles, in VASP with r²SCAN, on the structure that r²SCAN relaxed in our DFT code, without excitons, local fields, phonons or spin–orbit coupling. It takes from our DFT code what the highest bands add to ε₁. VASP's own direct gap at our DFT code's k-point is 1.21 eV, against 1.21 in our DFT code. VASP's spectrum is moved to the first run's gaps in HSE06, which weren't repeated here. VASP's usual k-meshes left some of the spectrum's values unsettled, so they are all from a denser run.", "It gives: Kane energy of the transition across the least direct gap, 0.10 eV; refractive index at 589 nm, 2.72; birefringence at 589 nm, 0.373; electronic permittivity by independent particles, 6.14; long-wave birefringence by independent particles, 0.233.", "What follows moves so much on a coarser k-mesh that VASP's result doesn't count as converged, and so it is set aside: photon energy at which absorption reaches 1 per μm, 2.02 eV (2.32 eV on the coarser); height of the onset of absorption above the band gap, 0.37 eV (0.67 eV on the coarser); absorption coefficient at 589 nm, 0.97 per μm (0.90 per μm on the coarser); spread of the onset of absorption between polarisations, 0.91 eV (0.83 eV on the coarser); limiting solar efficiency of a film 500 nm thick, 16.0% (15.2% on the coarser)."]}], "notes_on_the_results": {"notes": ["Every transition is moved up by 0.53 eV, which makes the least direct gap 1.74 eV, as in HSE06. The band gap in HSE06 is 1.65 eV, and without phonons nothing is absorbed between the two.", "The transition across r²SCAN's least direct gap, at the zone-boundary point k = (0.5, 0, −0.5), is weak: its Kane energy 2|p|²/m is 0.10 eV, as a mean over polarisations. The first transition at that point whose mean Kane energy is 1 eV or more lies 1.33 eV higher.", "Some polarisation reaches 1 per μm at 1.78 eV, and at 2.77 eV all of them do, a spread of 1.00 eV. The first polarisation lies along b and the last at 19° from c, 90° apart. In between, the strongest absorption falls back to 1.8 per μm, at 2.22 eV.", "Up to 9 eV, the mean ε₂, smoothed by 0.1 eV, has peaks of 8.4 at 3.6 eV and 9.3 at 6.6 eV.", "Light of 589 nm lies above the direct gap, so the index there is the real part of a complex one, which we haven't tested and which can change fast with the wavelength. The mean index rises by 0.2454 from 656 to 486 nm, for an Abbe number of 7.0, which doesn't count, since the crystal absorbs at or near those wavelengths.", "Sunlight (AM1.5G) offers 24.1 mA/cm² above the band gap of 1.65 eV, of which a film 500 nm thick on a mirror, with no reflection at its front, absorbs 14.4 by direct transitions. With only the radiative loss of a perfect absorber with that gap, a film's efficiency would be 17.7%."]}, "run_times": {"this_property": ["Our DFT code, HSE06 single point with band energies (8 atoms, 96 k-points, bands at 2 k-points): 7 s on 16 vCPUs (AMD EPYC).", "Our DFT code, r²SCAN single point with independent-particle optics (8 atoms, 96 k-points, 24-point k-mesh for the optics, 75 bands, k·p interpolation between the k-points): 57 s on 4 vCPUs (Intel Xeon).", "Our DFT code, r²SCAN single point with independent-particle optics (8 atoms, 96 k-points, 1 k-point for the optics, 17 empty bands): 14 s on 4 vCPUs (Intel Xeon).", "Together these used 6.6 vCPU-minutes."]}}